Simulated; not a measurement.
{"formula": "Gd2CoGe2", "space_group": "C2/m", "property": "electric field gradients and quadrupole couplings", "method": {"name": "r²SCAN", "program": "dft", "known_error": "In our tests on 74 crystals, none a known magnet or with a U, 83 quadrupole couplings lay typically 10% from the measured ones, but small ones can be far off, and in four salts with nearly degenerate d orbitals Fe's Mössbauer splittings were mostly 1.6 to 3 times too large."}, "notes": ["The gradients are for atoms at rest. Vzz is the tensor's principal value of largest size. A coupling is the size of eQVzz/h, for the isotope's tabulated quadrupole moment Q (Stone, IAEA, INDC(NDS)-0833, 2021). A site's number counts its element's sites in the structure's order.", "Spin–orbit coupling is left out, which can move the gradients at and beside Gd. In our tests it moved some heavy elements' by next to nothing, and Bi's in Bi₂Se₃ by over half.", "The gradient at Gd1 and Gd2 is less sure than the known error says: in our tests on three metals, Gd's was 0.4 to 1.6 times the measured one.", "The gradients are those of the magnetic state, whose order, uneven filling of the orbitals or slight distortion can give a site a gradient or an asymmetry that the structure's symmetry forbids. Where it makes a site's atoms differ, the largest is given. An NQR line leaves out the hyperfine field of that order, which would split it.", "The remaining notes are on the crystal's structure and ground state.", "r²SCAN puts the magnetic metals Cr, Fe and Co too low in energy beside many of their compounds, so one that has been made can seem unstable, most of all where that element is among its competing phases.", "r²SCAN can give a metal moments that are too large, or that the real one lacks, and can choose the wrong order."], "caution": "Some of these results are doubtful; see the notes after them.", "structure": {"cell": {"a": 10.717, "b": 4.218, "c": 10.326, "beta": 119.03}, "sites": [["Gd", "4i", 0.0038, 0, 0.3285], ["Gd", "4i", 0.1859, 0, 0.1002], ["Co", "4i", 0.2777, 0, 0.6206], ["Ge", "4i", 0.3466, 0, 0.4285], ["Ge", "4i", 0.4953, 0, 0.1285]], "relaxed_in": "r²SCAN", "starting_structure": "a calculated one from the Open Quantum Materials Database"}, "values": {"sites": {"Gd1": {"Vzz_1e21_V_per_m2": 2.03, "asymmetry": 0.9, "isotope": "155Gd", "quadrupole_coupling_size_MHz": 62.4, "highest_NQR_line_MHz": 35.2}, "Gd2": {"Vzz_1e21_V_per_m2": 5.93, "asymmetry": 0.96, "isotope": "155Gd", "quadrupole_coupling_size_MHz": 182, "highest_NQR_line_MHz": 104}, "Co": {"Vzz_1e21_V_per_m2": 4.44, "asymmetry": 0.95, "Vzz_axis": "along c", "isotope": "59Co", "quadrupole_coupling_size_MHz": 45.1, "highest_NQR_line_MHz": 8.72}, "Ge1": {"Vzz_1e21_V_per_m2": 9.43, "asymmetry": 0.15, "isotope": "73Ge", "quadrupole_coupling_size_MHz": 44.7, "highest_NQR_line_MHz": 7.43}, "Ge2": {"Vzz_1e21_V_per_m2": 10.8, "asymmetry": 0.67, "isotope": "73Ge", "quadrupole_coupling_size_MHz": 51.4, "highest_NQR_line_MHz": 8.25}}}, "ground_state": {"method": "r²SCAN", "program": "dft", "energy_above_hull_meV_per_atom": 2, "magnetic_order": "antiferromagnetic"}, "notes_on_the_results": {"notes": ["By Löwdin's projections, Co's d orbitals hold 7.80 electrons, and dxy + dx²−y² − (dxz + dyz)/2 − dz² is +0.13, with z along the axis of Vzz. These counts move charge from anions to cations, so they compare only between sites with like neighbours, and to about 0.03 electron. A positive imbalance makes Vzz more positive, but uneven p orbitals, which aren't counted, often outweigh it.", "At Gd1, Gd2, Ge1 and Ge2, a coarser mesh of k-points may change the gradient by up to a quarter, or by 0.04 × 10²¹ V/m² where it is small.", "Where the asymmetry is near 1, Vzz's sign and axis say little."]}, "run_times": {"this_property": ["r²SCAN single point with electric field gradients, 2 runs (20 atoms, spin-polarised): 3.6 min (288 k-points) and 14 min (540 k-points) on 16 vCPUs (AMD EPYC).", "r²SCAN single point (20 atoms, 256 k-points, spin-polarised): 4.2 min on 16 vCPUs (AMD EPYC).", "Together these used 5.9 vCPU-hours."]}}